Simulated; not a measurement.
{"formula": "NaNbO3", "space_group": "Cmcm", "property": "effective masses", "method": {"name": "r²SCAN without spin–orbit coupling or phonons, as the bare bands' conductivity masses, averaged over each edge's carriers at 300 K", "program": "The DFT code and BoltzTraP2 26.3.1", "known_error": "In our tests against HSE06 with spin–orbit coupling, r²SCAN's mean masses were 8% off for the electrons of 12 semiconductors and 13% off for the holes of nine, which were mostly too light."}, "notes": ["A carrier's mass is the harmonic mean over directions.", "The distance to the next band is the least at one k-point, among the states within 0.1 eV of the edge.", "Coordinates of k are in the reciprocal axes of the conventional cell.", "The remaining notes are on the crystal's structure and ground state.", "A real form can lie above another if it is made at high pressure or temperature. DFT can also misrank two forms, as r²SCAN puts rutile above anatase, and hcp Co above bcc.", "The gap in r²SCAN is typically 20 to 30% too narrow, by our tests."], "structure": {"cell": {"a": 7.72, "b": 7.809, "c": 7.819}, "sites": [["Na", "4c", 0, 0.0037, 0.25], ["Na", "4c", 0, 0.5119, 0.25], ["Nb", "8d", 0.25, 0.25, 0], ["O", "8e", 0.2055, 0, 0], ["O", "8f", 0, 0.2924, 0.0405], ["O", "8g", 0.2085, 0.7433, 0.25]], "relaxed_in": "r²SCAN", "starting_structure": "a calculated one from the Materials Project"}, "values": {"electron_mass_mₑ": 0.51, "electron_masses_by_direction_mₑ": {"along c": 0.34, "along b": 0.35, "along a": 6.0}, "electron_density_of_states_mass_mₑ": 1.6, "effective_density_of_conduction_states_at_300_K_per_cm3": 4.9e+19, "conduction_bottom_at": "Γ", "distance_to_the_next_conduction_band_eV": 0.01, "hole_mass_mₑ": 1.9, "hole_masses_by_direction_mₑ": {"along b": 1.3, "along c": 1.3, "along a": 39}, "hole_density_of_states_mass_mₑ": 4.4, "effective_density_of_valence_states_at_300_K_per_cm3": 2.3e+20, "valence_top_at": "near k = (0.4, 0, 0)", "distance_to_the_next_valence_band_eV": 0.17}, "ground_state": {"method": "r²SCAN", "program": "dft", "energy_above_hull_meV_per_atom": 9, "magnetic_order": "none"}, "notes_on_the_results": {"notes": ["The remaining notes are on the crystal's structure and ground state.", "The crystal lies 9 meV per atom above another structure of this formula, a measured one (COD 9013407) in space group R3c."]}, "run_times": {"this_property": ["r²SCAN single point with band energies, 6 runs (20 atoms, 36 k-points): from 6 s (bands at 254 k-points) to 25 s (bands at 320 k-points) on 16 vCPUs (AMD EPYC), summing to 71 s.", "r²SCAN single point with band energies (20 atoms, 36 k-points, bands at 1 k-point): 8 s on 4 vCPUs (Intel Xeon).", "BoltzTraP2, band interpolation and Boltzmann transport (20 atoms, 8 bands, 794 irreducible k-points): 20 s on 4 vCPUs (Intel Xeon).", "Together these used 21 vCPU-minutes."]}}